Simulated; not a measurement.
{"material": "amorphous Si₅₃N₂₇C₂₀ at 2.211 g/cm³", "family": "covalent amorphous films", "design": {"base": "Si", "second": "N", "second_percent": 27, "third": "C", "third_percent": 20, "fourth": null, "fourth_percent": 0, "packing": 81}, "method": "VASP, version 6.6.1. Learned potentials (NEP89, and with Si also a NEP fitted to PBEsol) cool six melts of 100 to 155 atoms at the design's density, with springs that keep H₂, N₂ and O₂ from forming, and with Si also keep O from bonding to C or H. Each melt is cooled at four rates, and PET-MAD anneals the lowest in energy of those with no crystallites or stacked layers, so a design can end amorphous only because it was cooled faster. r²SCAN+rVV10 (PAW, one k-point) relaxes each glass's atoms at 0 K, and gives its stresses under strains of 1.5%, in which the potential proposes how the ions follow. Directions in which it slides are pinned, which can raise a modulus and lower κ, and a cell over 1.6 times as stiff as the median is left out. On four cells, r²SCAN gives the spectrum of independent electrons, whose empty bands are raised by HSE06's shift, and a finite field gives ε∞ and the Born charges, for κ. Where those miss their sum rule by over 0.015 e an atom the field is run again, and one that stays over 0.1 is left out. The index is from that ε∞, with the spectrum's dispersion. A cell has no ε∞ where its r²SCAN gap at the field's one k-point is under 0.25 eV, or where ε∞ differs by over 1.4 times between axes, is over 20, or lies far above its own spectrum's sum. Each cell's numbers of atoms are rounded so that it has an even number of electrons. The random starts are fixed, so a design always gives the same cells, and designs a point or two apart often share some.", "check_against_measurements": {"summary": "Against measurements on deposited films, at their measured densities, this method's mean error, and its root-mean-square error in a change, were: Young's modulus 15% high and 31% (9 cases, and 4 with no value); index 31% high and 76% (10 cases, and 7 with no value); dielectric constant κ 4% low and 23% (13 cases, and 1 with no value). Over amorphous materials of all sorts, they were 1% high and 2% for 50 bond lengths, and 1% high and 13% for 53 coordination numbers. The index did no better than predicting no change. No formation energy or thermal conductivity was compared.", "properties": {"Young's modulus": {"bar": "missed, with an error in a change of 31%, against a bar of 22% and 143% for predicting no change", "least_change_taken_as_resolved": "37%"}, "dielectric constant κ": {"bar": "missed, with an error in a change of 23%, against a bar of 15% and 40% for predicting no change", "least_change_taken_as_resolved": "27%"}, "mean bond length": {"bar": "missed, with an error in a change of 2.7% among films, against a bar of 2% and 22% for predicting no change", "least_change_taken_as_resolved": "4%"}, "mean coordination number": {"bar": "missed, with an error in a change of 13% (15% among films), against a bar of 10% and 69% for predicting no change", "least_change_taken_as_resolved": "17%"}}, "failed": {"refractive index": "an error in a change of 76%, against a bar of 3.5% and 18% for predicting no change"}}, "no_result": "Too few cells gave a relaxed glass. At this density 6 of the 6 melts ended with a large hole, or with no network that runs through the cell in all three directions, and are left out.", "run_times": ["melt and quenches on learned NEPs in LAMMPS, and an anneal on PET-MAD-S 1.6, 6 runs (98 to 102 atoms): 2,001 to 3,377 s each on 4 vCPUs (AMD EPYC, Intel Xeon)."]}